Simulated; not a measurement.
{"formula": "Ta2Co2Zn", "space_group": "P4/mbm", "property": "optical response and colour of a metal", "method": {"name": "r²SCAN", "program": "dft", "known_error": "In our tests on 21 metals, its reflectance near 633 nm missed the measured one by 4 percentage points in the median, but by 19 to 28 in copper, TiN and AuAl₂, and in an earlier test by 38 in VN."}, "notes": ["The spectrum is that of independent particles, without local fields or spin–orbit coupling. The free electrons' damping isn't calculated, but taken as 0.1 eV. The transitions between bands are smeared by 0.1 eV, and their lifetimes, which would smooth peaks and dips, are left out.", "A reflectance is a flat surface's at normal incidence, and the colour is that of its mirror reflection in daylight. They and ε are means over polarisations. The film is free-standing and has that mean ε, and the sunlight is AM1.5G. The sphere is far smaller than the wavelength, and a value for a range is a mean over photon energy. The dip is the lowest clear local minimum from 390 to 750 nm, and its place is only rough.", "These are the figures of the magnetic order that is given, and can change much with that order. The plasma energy and colour can be far off if the moments are false.", "The lowest plasmon is taken as the first energy at which ε₁ rises through zero with an ε₂ under 2, or under 5 if that zero is sharp. The strongest peak of energy loss can lie far higher. Over 8 eV ε₁ often grazes zero, so the plasmon can be many eV wide, and another zero could have counted. Its energy hasn't been tested against measurement.", "The remaining notes are on the crystal's structure and ground state.", "r²SCAN puts the magnetic metals Cr, Fe and Co too low in energy beside many of their compounds, so one that has been made can seem unstable, most of all where that element is among its competing phases.", "r²SCAN can give a metal moments that are too large, or that the real one lacks, and can choose the wrong order."], "structure": {"cell": {"a": 6.897, "c": 2.988}, "sites": [["Ta", "4g", 0.1695, 0.6695, 0], ["Co", "4h", 0.371, 0.871, 0.5], ["Zn", "2b", 0, 0, 0.5]], "relaxed_in": "r²SCAN", "starting_structure": "a calculated one from the Alexandria database"}, "values": {"unscreened_plasma_energy_of_free_electrons_eV": 2.92, "least_unscreened_plasma_energy_over_polarisations_eV": 2.53, "polarisation_of_plasmon_and_onset": "along c", "lowest_plasmon_eV": 18.32, "interband_onset_eV": null, "reflectance_percent": {"450 nm": 55, "550 nm": 53, "633 nm": 52, "650 nm": 51}, "permittivity_at_633_nm": {"ε1": 11, "ε2": 23}, "dip_in_reflectance": {"wavelength_nm": 670, "reflectance_percent": 51}, "interband_ε2": {"0.5 eV": 64, "0.75 eV": 47, "1 eV": 30, "1.25 eV": 26, "1.5 eV": 27, "2 eV": 24, "3 eV": 23, "5 eV": 12}, "colour_CIELAB": {"L*": 78, "a*": 1, "b*": -2, "C*": 2}, "sunlight_absorbed_by_an_opaque_piece_percent": 44, "daylight_through_a_10_nm_film_percent": 18, "width_of_hyperbolic_range_eV": 0.0, "absorption_of_a_small_sphere_in_water_um2_per_um3": {"400 to 700 nm": 9.2, "700 to 1350 nm": 4.4}, "mean_interband_ε2_from_800_to_2500_nm": 37}, "ground_state": {"method": "r²SCAN", "program": "dft", "energy_above_hull_meV_per_atom": 107, "magnetic_order": "antiferromagnetic"}, "notes_on_the_results": {"notes": ["The free electrons' plasma energy is 2.92 eV (2.5 across c and 3.6 along c). The plasmon is given for light polarised along c, where the crystal conducts best. That polarisation's ε₁ first rises through zero at 1.01 eV, but with an ε₂ of 30 that is too damped to count as a plasmon. The lowest zero that is sharp, or has little loss, is the plasmon at 18.32 eV.", "For light polarised along c, the ε₂ of the transitions between bands is already over 1 at 0.3 eV, the lowest energy that is looked at, so no onset is given. A clear window, in which it stays under 1 just above the plasmon, is looked for only where the plasmon lies under 5 eV.", "At 633 nm, depending on the polarisation, it reflects 50% across c and 54% along c, a contrast of 3 points by the unrounded values.", "The absorption of a small sphere of it in water has no strong, clear peak between 0.5 and 5 eV, but rises to 44 μm² per μm³ by 5 eV. The sphere's plasmon needs ε₁ near −3.5 and a small ε₂.", "From 0.36 eV to 1.01 eV, ε₁ is negative for one polarisation and positive for another, and that is the widest of several such stretches. But to count as hyperbolic it has to be larger in size than ε₂ in both, and no such range is 0.05 eV wide. Within that stretch it comes nearest at 0.52 eV, where ε is 13 + 65i across c and −31 + 74i along c."]}, "run_times": {"this_property": ["r²SCAN single point with independent-particle optics (10 atoms, 600 k-points, 300-point k-mesh for the optics, 159 bands, k·p interpolation between the k-points, spin-polarised): 2.3 min on 16 vCPUs (Intel Xeon)."]}}